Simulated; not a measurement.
{"formula": "Ho3CuSiS7", "space_group": "P6_3", "property": "surface energy and band edges", "of": {"face": "(1 1 -2 1)", "terminations": ["S (out of Ho2S2), with Ho2S (out of Ho2SiS) at 1.08 Å, Cu at 1.62 Å, S at 1.81 Å, S at 2.10 Å and S at 2.63 Å beneath it as cut", "S, with S at 0.55 Å, Ho at 1.09 Å, S at 1.22 Å, Si (out of Ho2SiS) at 1.37 Å, S at 1.86 Å, S at 2.15 Å, Ho2S (out of Ho2S2) at 2.58 Å and Cu at 2.72 Å beneath it as cut"]}, "method": {"name": "r²SCAN on a slab", "program": "our DFT code"}, "notes": ["The cut isn't flat, but goes round some atoms.", "The cut breaks 18.0 Ho–S (2.74 to 3.14 Å) bonds per nm², besides 0.8 Cu–Cu (2.84 Å) and 0.8 Ho–Cu (3.09 Å) contacts, for the two new faces together.", "The slab's two sides differ, so its energy and stress are their means, and any pair of numbers is in the order of the terminations.", "The slab is bare and stoichiometric. A learned potential (PET-OMat) chose its cut.", "The remaining notes are on the crystal's structure and ground state.", "Ho is calculated as trivalent, with its 4f electrons held in the core, so their moment and levels are left out. Its PAW file is pslibrary's, regenerated with an added f projector that was set by agreement with VASP.", "r²SCAN puts Cu's and Ag's filled d levels too high, so such a compound's gap is typically 0.6 to 1.1 eV too narrow, and can close."], "caution": "Some of these results are doubtful; see the notes after them.", "values": {"mean_surface_energy_J_per_m2": null, "ionisation_energy_eV": null, "electron_affinity_eV": null}, "structure": {"cell": {"a": 9.817, "c": 5.685}, "sites": [["Ho", "6c", 0.1303, 0.3576, 0], ["Cu", "2a", 0, 0, 0.4515], ["Si", "2b", "1/3", "2/3", 0.5892], ["S", "2b", "1/3", "2/3", 0.2197], ["S", "6c", 0.0958, 0.2579, 0.4687], ["S", "6c", 0.1058, 0.5824, 0.7388]], "relaxed_in": "r²SCAN", "starting_structure": "a calculated one from the Materials Project", "slab": {"atoms": 120, "thickness_A": 18.6, "surface_cell": {"a": 11.34, "b": 11.34, "gamma": 97.1}}}, "ground_state": {"method": "r²SCAN", "program": "our DFT code", "energy_above_hull_meV_per_atom": 0, "magnetic_order_without_4f_moments": "none"}, "notes_on_the_results": {"notes": ["As cut, the slab has an electric field inside, from a polar cut or from charge that passes between its sides, and it wasn't relaxed. Another termination of this face needn't have one. Such a field tilts a slab's levels, and makes its energy depend on its thickness. So its figures are unreliable, and none is given as a value."], "on_the_method": {"known_error": "None applies, since it gives no value."}}, "run_times": {"this_property": ["The learned potential PET-OMat, first guess at the structure, which DFT may not use (24 atoms): 12 s on 4 vCPUs (Intel Xeon).", "The learned potential PET-OMat, screening and relaxations of candidate slabs, 5 runs (at most 128 atoms): from 64 s (1 face) to 12 min (13 faces) on 16 vCPUs, summing to 20 min.", "Our DFT code, r²SCAN relaxation in a fixed cell, 6 runs (cell with vacuum): from 32 s (48 atoms, 6 k-points, 5 steps) to 99 s (120 atoms, 3 k-points, 6 steps) on 16 vCPUs (AMD EPYC), summing to 5.9 min.", "Our DFT code, r²SCAN single point, 23 runs: from 15 s (48 atoms, 6 k-points, cell with vacuum) to 15 min (120 atoms, 30 k-points, cell with vacuum) on 16 vCPUs (AMD EPYC), summing to 67 min.", "Our DFT code, r²SCAN single point, 5 runs (24 atoms): from 20 s (45 k-points) to 34 s (36 k-points) on 4 vCPUs (AMD EPYC), summing to 2.3 min.", "Our DFT code, r²SCAN single point with band energies, 3 runs (bands at 18 k-points, cell with vacuum): from 99 s (72 atoms, 12 k-points) to 5.1 min (120 atoms, 8 k-points) on 16 vCPUs, summing to 11 min.", "Our DFT code, r²SCAN single point with band energies (24 atoms, 36 k-points, bands at 1 k-point): 21 s on 4 vCPUs (AMD EPYC).", "Our DFT code, HSE06 single point with band energies (24 atoms, 36 k-points, bands at 2 k-points): 3.6 min on 16 vCPUs (AMD EPYC).", "Our DFT code, HSE06 single point, 3 runs (cell with vacuum): from 28 min (48 atoms, 6 k-points) to 36 min (72 atoms, 3 k-points) on 16 vCPUs (AMD EPYC), summing to 95 min.", "Together these used 54 vCPU-hours.", "These runs were for 9 cuts of its faces together."]}}